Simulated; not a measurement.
{"material": "amorphous SiO₂/largely crystalline HfO₂ with an oxide layer of 75% Be and 25% Ga", "family": "dipole layers between amorphous silica and largely crystalline hafnia", "design": {"dopant": "Ga", "codopant": "Be", "share": 75}, "added_cations_1e14_per_cm2": {"Be": 5.44, "Ga": 1.81}, "method": "Learned potentials made this structure. NEP89 quenched the two films, and PET-MAD relaxed them, and then, with every mass set to 25 u, melted the middle of the stack at 5000 K, held it at 3200 K for 4.5 ps, cooled it to 1400 K in 9 ps and then to 100 K, and relaxed it. r²SCAN at 500 eV (PAW, Γ point, dipole correction) then relaxed it for up to 12 steps, towards 0.12 eV/Å. Atoms tagged 0 stayed where the potentials put them, and those tagged 2 moved as one body. The undoped stacks' and crystalline oxides' values were calculated beforehand in the DFT code, with the same PAW files. A threshold shift is the vacuum step of a blank, which is the same stack with a layer of HfO₂, less this stack's.", "check_against_measurements": "This method missed its check: for six elements, differences between mean shifts were 0.32 V off, where 0.25 was allowed and predicting no change gives 0.44. That supports a large change's direction, and not its size. The other quantities are unchecked. No measured shift was compared for Be. No measured shift was compared for Ga.", "limits": "There is no silicon channel, gate metal or fixed charge, and the layer was put at the interface by hand. The potentials have no explicit long-range electrostatics. PET-MAD's energies favour large dipoles more than r²SCAN's do, so it probably exaggerates differences between layers. The slab's free faces can set its gap. The melt's height is fixed by an assumed volume for each oxide, which the added thickness mostly repeats.", "note": "This is one small glass. Its step scatters from glass to glass by 0.6 to 1.2 V, depending on the layer, so only the mean of many is a prediction. A state's shares are as the DFT code divides it among the atoms, and another division would give other shares.", "zero_of_the_shifts": "The blank only adds HfO₂ to HfO₂, which should shift nothing, yet its vacuum step lies 0.26 ± 0.05 V from that of the stack with no layer, for an unknown cause. So the zero of these shifts is unsure by about that much, and those from the blank were mostly more negative than the measured ones.", "threshold_shift_of_all_cells_V": {"mean": 0.144, "standard_error": 0.078, "cells": 127, "mean_from_the_stack_with_no_layer": 0.412}, "r2SCAN": {"vacuum_step_hafnia_less_silica_eV": -1.575, "slab_gap_eV": 3.888, "highest_filled_state_shares": {"O": 0.95, "Si": 0.01, "Hf": 0.02, "Ga": 0.0, "Be": 0.02}, "lowest_empty_state_shares": {"O": 0.48, "Si": 0.01, "Hf": 0.16, "Ga": 0.33, "Be": 0.02}, "threshold_shift_V": 0.659, "largest_force_left_eV_per_angstrom": 0.113, "dopants": {"Be": {"effective_coordination_number": 3.24, "oxygen_bond_angstrom": 1.592, "share_of_its_oxygens_on_Si": 0.29, "share_of_its_oxygens_on_Hf": 0.76}, "Ga": {"effective_coordination_number": 3.81, "oxygen_bond_angstrom": 1.875, "share_of_its_oxygens_on_Si": 0.0, "share_of_its_oxygens_on_Hf": 1.0}}, "Si_O_Si_bridges": 43, "oxygens_on_one_Si": 10, "O_O_bonds": 0}, "structure_from_the_learned_potentials": {"cell_angstrom": [10.5, 10.5, 28.0], "elements": "O O O O O O O O O O Si O O Si O Si O Si Si Si O O Si O Si Si O O O O O O O O O Si Si Si Si O O O O Si Si Si Si O O O O O O Si O Si Si Si O Si Si O O O Si O O O O O O O O O Hf O O Hf O O O O Hf Hf O Hf Hf O O O O O O O Hf Hf Hf O O O Hf O O O O Hf O O O O O Hf Hf O O O O Hf O O O Hf Hf O O Hf Hf O O O Hf O Hf O O Hf Hf O Hf O Hf O O O O O Ga Be O Be O Be Be Ga O O O O Be Be O", "tags": "11111101011001100110110011000111111010000000110010101101010001010100000021221212222211112112111112211221111222121222221121212211222221111121221111111111111111111", "positions_angstrom": [[4.476, 6.204, 10.726], [2.78, 5.504, 15.58], [9.686, 9.523, 10.979], [1.199, 0.474, 10.069], [10.04, 4.935, 10.895], [0.485, 4.511, 13.194], [4.453, 9.65, 6.82], [0.503, 1.916, 14.135], [8.537, 1.467, 6.371], [8.603, 7.095, 10.645], [3.756, 5.341, 11.836], [7.376, 3.233, 5.058], [0.946, 4.693, 7.06], [3.793, 2.544, 12.36], [5.564, 0.296, 10.647], [6.876, 3.673, 8.982], [5.668, 2.308, 6.583], [5.522, 9.514, 11.611], [1.474, 2.044, 10.374], [7.638, 4.477, 6.099], [7.537, 4.701, 10.04], [6.992, 2.114, 9.442], [7.037, 1.801, 5.843], [3.736, 7.984, 8.879], [10.429, 2.957, 12.987], [10.35, 10.221, 9.626], [4.227, 7.091, 6.472], [0.634, 2.072, 6.652], [2.06, 8.692, 6.953], [6.819, 9.772, 12.538], [3.878, 5.739, 13.4], [5.824, 8.304, 10.541], [8.75, 0.033, 14.222], [0.353, 2.488, 11.483], [0.357, 7.12, 12.019], [10.15, 5.696, 7.084], [9.514, 8.014, 11.631], [1.544, 3.213, 7.389], [5.978, 0.838, 9.23], [6.539, 0.26, 5.466], [0.088, 8.867, 8.786], [5.784, 6.479, 8.449], [7.687, 3.846, 7.597], [4.573, 2.698, 7.709], [7.799, 9.329, 13.71], [4.98, 7.258, 9.653], [0.469, 8.68, 7.204], [9.09, 5.178, 5.958], [4.18, 9.346, 12.444], [5.279, 3.87, 8.624], [6.997, 8.513, 14.825], [10.352, 9.984, 6.428], [2.871, 1.982, 11.178], [7.976, 3.227, 14.552], [9.738, 0.863, 8.558], [0.666, 5.507, 11.898], [5.798, 6.813, 6.841], [8.873, 5.62, 10.027], [4.536, 1.378, 8.665], [9.944, 0.983, 6.958], [3.575, 8.362, 7.29], [8.795, 8.146, 13.088], [6.461, 5.6, 6.012], [3.991, 7.917, 17.127], [6.073, 9.755, 6.683], [4.731, 3.901, 15.233], [9.519, 5.755, 8.577], [6.605, 8.215, 6.531], [3.15, 3.108, 7.048], [6.627, 10.364, 8.099], [1.504, 2.949, 8.977], [10.481, 7.232, 6.686], [4.74, 1.32, 21.124], [9.319, 8.35, 16.078], [1.238, 8.041, 22.514], [1.235, 9.295, 20.931], [8.114, 6.146, 17.331], [6.487, 5.457, 21.414], [4.592, 0.264, 16.392], [1.24, 6.57, 21.126], [6.486, 4.082, 22.884], [8.234, 9.297, 20.931], [9.987, 5.459, 21.414], [4.74, 2.79, 22.516], [4.654, 2.479, 17.599], [1.214, 1.349, 18.43], [8.436, 1.649, 18.738], [9.839, 5.612, 19.268], [8.237, 6.573, 21.124], [10.194, 2.666, 17.974], [4.598, 4.962, 17.916], [1.241, 4.044, 20.934], [6.494, 5.554, 19.378], [6.447, 8.074, 18.802], [2.98, 3.846, 17.276], [1.011, 6.75, 18.839], [9.668, 0.891, 15.678], [2.989, 1.642, 22.942], [2.987, 4.083, 22.892], [0.743, 10.424, 16.736], [9.46, 4.456, 17.284], [9.983, 1.644, 22.941], [2.99, 6.894, 22.942], [7.721, 3.514, 18.021], [8.796, 2.993, 13.163], [8.089, 6.964, 15.484], [3.168, 8.427, 14.737], [6.487, 9.334, 22.889], [8.238, 1.325, 21.115], [4.738, 6.572, 21.122], [2.278, 2.343, 16.165], [9.985, 0.208, 21.415], [4.824, 6.859, 18.66], [6.486, 6.891, 22.941], [9.988, 6.893, 22.94], [4.744, 9.296, 20.929], [4.735, 4.045, 20.933], [2.987, 0.208, 21.414], [2.927, 6.434, 19.358], [9.911, 5.684, 15.568], [1.237, 1.32, 21.131], [5.884, 3.536, 18.863], [4.739, 8.041, 22.514], [6.509, 1.637, 19.358], [2.988, 9.334, 22.883], [8.238, 2.792, 22.51], [4.862, 1.846, 15.034], [10.079, 0.547, 19.36], [8.238, 4.049, 20.928], [6.492, 1.64, 22.938], [8.237, 8.042, 22.515], [9.986, 4.085, 22.885], [6.49, 0.205, 21.413], [1.091, 5.12, 17.519], [2.924, 3.025, 13.727], [2.854, 9.64, 16.386], [8.154, 7.212, 19.034], [8.374, 0.624, 17.111], [1.238, 2.793, 22.518], [2.982, 0.225, 18.34], [2.988, 5.455, 21.418], [9.983, 9.335, 22.886], [1.302, 7.788, 16.961], [6.798, 2.162, 14.885], [9.961, 8.148, 18.638], [5.804, 6.364, 15.637], [1.111, 6.22, 15.896], [5.919, 4.918, 15.203], [7.4, 4.739, 14.738], [3.483, 4.524, 14.367], [4.854, 1.568, 13.066], [4.263, 0.976, 17.74], [3.378, 9.602, 13.677], [4.138, 7.006, 15.368], [9.123, 2.983, 15.713], [2.18, 5.298, 11.396], [4.465, 3.877, 11.75], [2.808, 0.35, 14.555], [2.035, 1.86, 14.626], [10.373, 8.66, 17.13], [2.325, 2.913, 18.841]]}, "structure_after_r2SCAN": {"cell_angstrom": [10.5, 10.5, 28.0], "elements": "O O O O O O O O O O Si O O Si O Si O Si Si Si O O Si O Si Si O O O O O O O O O Si Si Si Si O O O O Si Si Si Si O O O O O O Si O Si Si Si O Si Si O O O Si O O O O O O O O O Hf O O Hf O O O O Hf Hf O Hf Hf O O O O O O O Hf Hf Hf O O O Hf O O O O Hf O O O O O Hf Hf O O O O Hf O O O Hf Hf O O Hf Hf O O O Hf O Hf O O Hf Hf O Hf O Hf O O O O O Ga Be O Be O Be Be Ga O O O O Be Be O", "tags": "11111101011001100110110011000111111010000000110010101101010001010100000021221212222211112112111112211221111222121222221121212211222221111121221111111111111111111", "positions_angstrom": [[4.519, 6.231, 10.693], [2.867, 5.597, 15.477], [9.735, 9.522, 10.987], [1.233, 0.463, 10.033], [10.062, 4.93, 10.878], [0.574, 4.523, 13.143], [4.453, 9.65, 6.82], [0.589, 1.972, 14.089], [8.537, 1.467, 6.371], [8.631, 7.09, 10.675], [3.793, 5.334, 11.751], [7.376, 3.233, 5.058], [0.946, 4.693, 7.06], [3.865, 2.55, 12.294], [5.558, 0.308, 10.642], [6.876, 3.673, 8.982], [5.668, 2.308, 6.583], [5.618, 9.514, 11.577], [1.512, 2.029, 10.349], [7.638, 4.477, 6.099], [7.542, 4.706, 10.04], [6.993, 2.115, 9.44], [7.037, 1.801, 5.843], [3.736, 7.984, 8.879], [10.491, 2.984, 12.933], [10.366, 10.225, 9.618], [4.227, 7.091, 6.472], [0.634, 2.072, 6.652], [2.06, 8.692, 6.953], [6.986, 9.785, 12.396], [3.941, 5.756, 13.296], [5.883, 8.323, 10.482], [8.868, 0.115, 14.118], [0.392, 2.478, 11.445], [0.422, 7.117, 11.976], [10.15, 5.696, 7.084], [9.575, 8.011, 11.626], [1.544, 3.213, 7.389], [5.978, 0.838, 9.23], [6.539, 0.26, 5.466], [0.088, 8.867, 8.786], [5.784, 6.479, 8.449], [7.687, 3.846, 7.597], [4.573, 2.698, 7.709], [7.907, 9.412, 13.636], [5.002, 7.285, 9.629], [0.469, 8.68, 7.204], [9.09, 5.178, 5.958], [4.323, 9.324, 12.466], [5.279, 3.87, 8.624], [7.072, 8.659, 14.77], [10.352, 9.984, 6.428], [2.905, 1.958, 11.16], [8.033, 3.29, 14.459], [9.738, 0.863, 8.558], [0.721, 5.506, 11.835], [5.798, 6.813, 6.841], [8.883, 5.619, 10.029], [4.536, 1.378, 8.665], [9.944, 0.983, 6.958], [3.575, 8.362, 7.29], [8.892, 8.156, 13.109], [6.461, 5.6, 6.012], [4.077, 8.012, 17.042], [6.073, 9.755, 6.683], [4.799, 3.997, 15.169], [9.519, 5.755, 8.577], [6.605, 8.215, 6.531], [3.15, 3.108, 7.048], [6.627, 10.364, 8.099], [1.504, 2.949, 8.977], [10.481, 7.232, 6.686], [4.874, 1.364, 20.988], [9.392, 8.458, 16.021], [1.372, 8.086, 22.378], [1.369, 9.339, 20.794], [8.221, 6.222, 17.189], [6.621, 5.501, 21.277], [4.678, 0.326, 16.301], [1.374, 6.614, 20.99], [6.62, 4.126, 22.748], [8.368, 9.341, 20.795], [10.122, 5.503, 21.278], [4.874, 2.834, 22.379], [4.777, 2.556, 17.451], [1.349, 1.495, 18.321], [8.568, 1.76, 18.64], [9.963, 5.676, 19.141], [8.371, 6.617, 20.987], [10.309, 2.773, 17.844], [4.734, 5.053, 17.785], [1.375, 4.088, 20.798], [6.634, 5.632, 19.248], [6.581, 8.152, 18.661], [3.11, 3.964, 17.127], [1.132, 6.808, 18.717], [9.769, 0.954, 15.598], [3.124, 1.686, 22.805], [3.121, 4.127, 22.756], [0.858, 10.532, 16.649], [9.552, 4.547, 17.121], [10.117, 1.688, 22.805], [3.124, 6.938, 22.805], [7.841, 3.611, 17.896], [8.861, 3.036, 13.078], [8.18, 7.087, 15.35], [3.186, 8.479, 14.669], [6.621, 9.378, 22.753], [8.372, 1.369, 20.979], [4.872, 6.616, 20.986], [2.399, 2.411, 16.08], [10.119, 0.252, 21.278], [4.951, 6.944, 18.534], [6.62, 6.935, 22.804], [10.122, 6.937, 22.804], [4.878, 9.34, 20.793], [4.869, 4.089, 20.796], [3.121, 0.252, 21.278], [3.05, 6.496, 19.218], [9.999, 5.81, 15.408], [1.371, 1.364, 20.994], [6.006, 3.615, 18.712], [4.873, 8.085, 22.377], [6.63, 1.747, 19.247], [3.122, 9.378, 22.746], [8.372, 2.836, 22.374], [4.924, 1.926, 14.974], [10.213, 0.66, 19.237], [8.372, 4.093, 20.792], [6.626, 1.684, 22.802], [8.371, 8.086, 22.379], [10.12, 4.129, 22.749], [6.624, 0.249, 21.277], [1.187, 5.21, 17.363], [3.023, 3.066, 13.666], [2.925, 9.727, 16.311], [8.268, 7.264, 18.908], [8.473, 0.736, 17.027], [1.372, 2.837, 22.382], [3.098, 0.334, 18.27], [3.123, 5.499, 21.282], [10.117, 9.379, 22.75], [1.389, 7.883, 16.843], [6.86, 2.235, 14.807], [10.088, 8.204, 18.553], [5.884, 6.465, 15.511], [1.197, 6.33, 15.764], [5.995, 5.01, 15.105], [7.465, 4.803, 14.636], [3.568, 4.59, 14.282], [4.94, 1.605, 13.011], [4.375, 1.057, 17.638], [3.453, 9.647, 13.633], [4.216, 7.101, 15.284], [9.198, 3.065, 15.602], [2.219, 5.277, 11.3], [4.506, 3.876, 11.643], [2.877, 0.407, 14.469], [2.126, 1.911, 14.557], [10.464, 8.718, 17.055], [2.461, 3.065, 18.709]]}, "run_times": ["melt and quench of 2 cells with the learned potential PET-MAD, 64 runs (161 atoms): 1,880 to 5,848 s each on 4 vCPUs (AMD EPYC, Intel Xeon).", "r²SCAN relaxation, 127 runs (161 atoms): 128 to 845 s each on 16 vCPUs (AMD EPYC, Intel Xeon).", "HSE06 single point, 4 runs (161 atoms): 317 to 617 s each on 16 vCPUs (AMD EPYC)."]}